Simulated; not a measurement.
{"formula": "FePd9Ga2", "space_group": "P4/mmm", "property": "altermagnetism and spin splitting", "method": {"name": "r²SCAN", "program": "dft", "known_error": "Its classing of a given order agreed with a second analysis for all 137 antiferromagnets in our tests, so it is as sure as the calculated order and structure."}, "notes": ["The remaining notes are on the crystal's structure and ground state.", "r²SCAN puts the magnetic metals Cr, Fe and Co too low in energy beside many of their compounds, so one that has been made can seem unstable, most of all where that element is among its competing phases.", "r²SCAN can give a metal moments that are too large, or that the real one lacks, and can choose the wrong order."], "caution": "The crystal's structure or ground state is in some doubt; see the notes after the results.", "values": {"is_altermagnet": false, "largest_spin_moment_within_a_sphere_μB": 3.58}, "structure": {"cell": {"a": 3.892, "c": 11.543}, "sites": [["Fe", "1a", 0, 0, 0], ["Pd", "1c", 0.5, 0.5, 0], ["Pd", "2e", 0, 0.5, 0.5], ["Pd", "2h", 0.5, 0.5, 0.332], ["Pd", "4i", 0, 0.5, 0.1641], ["Ga", "2g", 0, 0, 0.3345]], "relaxed_in": "r²SCAN", "starting_structure": "a calculated one, made by putting other elements into a structure from the Materials Project or the Crystallography Open Database and relaxing it with the learned potential PET-OMat"}, "ground_state": {"method": "r²SCAN", "program": "dft", "energy_above_hull_meV_per_atom": 44, "magnetic_order": "antiferromagnetic", "kind_of_order_is_decided_in_this_method": false}, "notes_on_the_results": {"notes": ["In the calculated order, spins are parallel out to 11.01 Å, and opposed in all of the Fe–Fe pairs at 11.54 Å and in none at 11.68 Å. The real crystal's pattern can be another.", "It isn't an altermagnet, since a translation takes one spin's atoms to the other's, which makes the two spins' bands the same at every k-point. None of the orders that were searched is one.", "The remaining notes are on the crystal's structure and ground state.", "The magnetic order is undecided, since the lowest states are too close to rank with confidence."]}}